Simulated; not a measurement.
{"formula": "ZrNbAl", "space_group": "I4/mmm", "property": "electric field gradients and quadrupole couplings", "method": {"name": "r²SCAN", "program": "dft", "known_error": "In our tests on 74 crystals, 83 quadrupole couplings of various elements lay typically 10% from the measured ones, and within 25% four times in five, though small ones can be far off."}, "notes": ["The gradients are for atoms at rest. Vzz is the tensor's principal value of largest size. A coupling is the size of eQVzz/h, for the isotope's tabulated quadrupole moment Q (Stone, IAEA, INDC(NDS)-0833, 2021)."], "caution": "Some of these results are doubtful; see the notes after them.", "values": {"sites": {"Zr": {"Vzz_1e21_V_per_m2": -3.62, "asymmetry": 0.0, "isotope": "91Zr", "quadrupole_coupling_size_MHz": 15.4, "highest_NQR_line_MHz": 4.62}, "Nb": {"Vzz_1e21_V_per_m2": 9.86, "asymmetry": 0.99, "isotope": "93Nb", "quadrupole_coupling_size_MHz": 76.3, "highest_NQR_line_MHz": 11.6}, "Al": {"Vzz_1e21_V_per_m2": -1.41, "asymmetry": 0.0, "Vzz_axis": "along c (towards a neighbouring Zr)", "isotope": "27Al", "quadrupole_coupling_size_MHz": 4.98, "highest_NQR_line_MHz": 1.49}}}, "structure": {"cell": {"a": 3.886, "c": 15.45}, "sites": [["Zr", "4e", 0, 0, 0.179], ["Nb", "4c", 0, 0.5, 0], ["Al", "4e", 0, 0, 0.3676]], "relaxed_in": "r²SCAN", "starting_structure": "a calculated one from the Alexandria database"}, "ground_state": {"method": "r²SCAN", "program": "dft", "energy_above_hull_meV_per_atom": 49, "magnetic_order": "none"}, "notes_on_the_results": {"notes": ["By Löwdin's projections, Al's p orbital along the axis of Vzz holds 0.91 electrons, and the two across it 0.81 each on average. These counts move charge from anions to cations, so they compare only between sites with like neighbours, and to about 0.03 electron. In our tests an imbalance of under 0.2 electron followed the gradient poorly.", "At Zr and Nb, a coarser mesh of k-points may change the gradient by up to a quarter, or by 0.04 × 10²¹ V/m² where it is small.", "Where the asymmetry is near 1, Vzz's sign and axis say little."]}, "run_times": {"this_property": ["r²SCAN single point with electric field gradients (6 atoms, 3,456 k-points): 7 s on 16 vCPUs (AMD EPYC).", "r²SCAN single point with electric field gradients (6 atoms, 1,728 k-points): 14 s on 4 vCPUs (AMD EPYC).", "r²SCAN single point (6 atoms, 800 k-points): 10 s on 4 vCPUs (AMD EPYC).", "Together these used 3.5 vCPU-minutes."]}}